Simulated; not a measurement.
{"formula": "Ca2Mn(BO3)2", "space_group": "P-1", "property": "magnetocrystalline anisotropy and orbital moments", "method": {"name": "r²SCAN with spin–orbit coupling, in the projected form, by second variation", "program": "dft", "known_error": "On insulators with first-row d³ or high-spin d⁵ ions in our tests, it missed the measured anisotropy by up to 0.35 meV per magnetic atom. On eight of those in the DFT code, second variation missed by up to 0.13 meV, which was half of that crystal's measured value, and gave the wrong sign for one with a tiny anisotropy. r²SCAN has no unique form for spins that can tilt. On 60 random magnets with small cells, in the DFT code but with older PAW data and coarser k-meshes, the spin–orbit part in its multicollinear form, which we trust less, differed from the projected form's by a median of 21%, and had the other sign for 6. In the projected form, second variation came within 10% of self-consistent runs for 56 of the 58 of those that had both."}, "notes": ["Spin–orbit coupling is added to the collinear state by second variation. In r²SCAN the spin moments within atomic spheres are Mn ±4.20 μB. This calculation leaves out the U, so its moments and gap differ from the ground state's. Without spin–orbit coupling, and on a rough k-mesh, the gap is about 3.0 eV.", "The anisotropy is for 0 K, and includes the dipolar energy. We haven't tested the orbital moments against measurements.", "The remaining notes are on the crystal's structure and ground state.", "In our tests on oxides of divalent Mn or Ni, the gap in r²SCAN with a U was mostly too narrow, by up to 1.8 eV.", "r²SCAN+U can choose the wrong magnetic order, or give one to a crystal that really has none."], "structure": {"cell": {"a": 5.049, "b": 5.107, "c": 6.015, "alpha": 113.35, "beta": 91.77, "gamma": 119.53}, "sites": [["Ca", "2i", 0.2751, 0.4695, 0.6821], ["Mn", "1a", 0, 0, 0], ["B", "2i", 0.3394, 0.7912, 0.2468], ["O", "2i", 0.1923, 0.5134, 0.2931], ["O", "2i", 0.2209, 0.9966, 0.3086], ["O", "2i", 0.4241, 0.1557, 0.8671]], "relaxed_in": "r²SCAN+U (U = 1.7 eV on Mn)", "starting_structure": "a calculated one from the Alexandria database"}, "values": {"anisotropy_constant_MJ_per_m3": 0.0079, "anisotropy_energy_meV_per_magnetic_atom": 0.0059, "easy_axis": "[−0.15 0.46 1]", "hard_axis": "[1 −0.76 0.40]", "direction_is_clear_of_the_known_error": false, "orbital_moments_μB": {"spins along [−0.15 0.46 1]": {"Mn": 0.002}, "spins along [0.91 1 0.26]": {"Mn": 0.002}}}, "ground_state": {"method": "r²SCAN+U", "program": "dft", "energy_above_hull_meV_per_atom": 24, "magnetic_order": "antiferromagnetic"}, "notes_on_the_results": {"notes": ["In the calculated order, spins are opposed in all of the Mn–Mn pairs at 5.05 Å and in half at 5.11 Å. The real crystal's pattern can be another.", "The easiest direction comes out as [−0.15 0.46 1]. Spins along [0.91 1 0.26] cost 0.0059 meV per magnetic atom more, and along [1 −0.76 0.40], the hardest, 0.0510. The barrier between the first two is K = 0.0079 MJ/m³. K is less than semilocal functionals usually miss by in an insulator, so which direction is easier isn't settled.", "In meV per magnetic atom, the energy along [0.91 1 0.26] less that along [−0.15 0.46 1] is made of +0.0139 from spin–orbit coupling in second variation and −0.0080 from the dipolar fields between the atoms (without a sample's shape). Half the change in each element's spin–orbit energy is Ca +0.0003, Mn +0.0124, B +0.0002, O +0.0013. That splits what two elements cause together equally between them, and would add up to the first part if second order were exact.", "Orbital moments are means over a site's atoms, projected on orthogonalised (Löwdin) atomic orbitals, in second variation, and positive where parallel to the atom's spin.", "The dipolar part is summed over the spin density of the run without spin–orbit coupling. It leaves out each atom's field on itself, taking an atom to be all the points that lie nearest to it. With touching spheres as the atoms, it would be −0.0132 meV per magnetic atom, in place of −0.0080.", "In its projected form, r²SCAN sees the spin density only along the direction that is being tested, so a tilt of the spins away from that direction has no exchange field.", "The finest k-mesh has 384 points, with a smearing of 0.05 eV. The directions are compared by their free energies at that smearing. The PAW data and the cutoff, of 594 eV, are the defaults of the DFT code."]}, "run_times": {"this_property": ["r²SCAN single point (22 atoms, 48 k-points, spin-polarised): 15 s on 4 vCPUs (Intel Xeon).", "NumPy and SciPy, dipolar sum over the spin density: 8 s on 4 vCPUs (Intel Xeon).", "r²SCAN single point with force-theorem magnetic anisotropy, continued from the converged state, 2 runs (22 atoms, 48 k-points, spin-polarised): 66 s and 4.7 min (384-point k-mesh for the non-self-consistent bands) on 4 vCPUs (Intel Xeon).", "Together these used 25 vCPU-minutes."]}}